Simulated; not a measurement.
{"formula": "YAl6", "space_group": "P4/nbm", "property": "plasma frequency and Fermi velocity", "method": {"name": "r²SCAN", "program": "The DFT code and BoltzTraP2 26.3.1", "known_error": "In our tests on 28 metals, its plasma frequencies missed the measured ones by 13% in the median and were mostly too high, most of all in the magnets Fe and FeSn, at 1.7 and 2.6 times the measured."}, "notes": ["BoltzTraP2 interpolated the bands from 189 irreducible k-points. The sums over the Fermi surface are at 300 K, without spin–orbit coupling. The plasma frequency is Drude's, unscreened. All electrons are taken to have one mean free path λ, which isn't calculated. Correlations that make electrons heavier are left out."], "structure": {"origin_choice": 2, "cell": {"a": 5.87, "c": 7.849}, "sites": [["Y", "2c", 0.75, 0.25, 0], ["Al", "4g", 0.25, 0.25, 0.1601], ["Al", "8m", 0.0741, 0.9259, 0.3551]], "relaxed_in": "r²SCAN", "starting_structure": "a calculated one from the Alexandria database"}, "values": {"plasma_frequency_eV": 4.53, "rms_fermi_velocity_1e5_m_per_s": 9.03, "resistivity_times_mean_free_path_1e-16_ohm_m2": 23.4, "lowest_plasma_frequency_eV": 3.11, "highest_plasma_frequency_eV": 5.09, "resistivity_times_mean_free_path_along_best_axis_1e-16_ohm_m2": 19.4, "resistivity_times_mean_free_path_along_worst_axis_1e-16_ohm_m2": 39.8}, "ground_state": {"method": "r²SCAN", "program": "dft", "energy_above_hull_meV_per_atom": 84, "magnetic_order": "none"}, "notes_on_the_results": {"notes": ["The plasma frequency is 5.09 eV in the ab plane and 3.11 along c, with a root mean square of 4.53. On their own k-mesh, these sums have 0.19 states per eV and atom at the Fermi level.", "The resistivity times λ is 19.4 × 10⁻¹⁶ Ω m² in the ab plane and 39.8 along c, with a harmonic mean of 23.4."]}, "run_times": {"this_property": ["r²SCAN single point with band energies, 5 runs (14 atoms, 245 k-points): from 5 s (bands at 39 k-points) to 12 s (bands at 320 k-points) on 16 vCPUs (AMD EPYC), summing to 41 s.", "BoltzTraP2, band interpolation and Boltzmann transport, 3 runs (14 atoms, 8 bands): from 6 s (39 irreducible k-points) to 10 s (189 irreducible k-points) on 4 vCPUs (AMD EPYC), summing to 23 s.", "Together these used 12 vCPU-minutes."]}}